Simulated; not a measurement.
{"formula": "Rb2Pd3PtO6", "space_group": "R-3m", "property": "refractive index and optical absorption", "method": {"name": "r²SCAN by independent particles, moved to HSE06's gap, without excitons, local fields, phonons or spin–orbit coupling", "program": "dft", "known_error": "In our tests on 54 crystals with direct gaps over 1.2 eV, it missed the refractive index measured below the gap by 3% on average, while Abbe numbers were about a quarter too high, and absorption near the edge was often only half the measured."}, "notes": ["If p, d or f levels of Pt form a band edge, spin–orbit coupling mixes them, which can brighten a weak or forbidden transition, though not one that parity forbids.", "If this gap lies between the filled and the empty d levels of Pd and Pt, excitations within that shell can absorb light far below it.", "The onsets share the error of HSE06's gap. We have no test on such crystals, and in our tests on nine compounds of Pd, Pt or Ir without moments, none an oxide, fluoride or chloride, HSE06 missed the measured gap by 0.3 eV on average, either way.", "Coordinates of k are in the reciprocal axes of the conventional cell.", "The remaining notes are on the crystal's structure and ground state.", "In our tests on compounds of Rh, Ir, Pd, Pt or Au with oxygen or a halogen, the gap in r²SCAN was typically 30 to 50% narrower than HSE06's, which may itself be too wide."], "values": {"refractive_index_at_long_wavelengths": 2.14, "electronic_permittivity": 4.58, "refractive_index_at_589_nm": 2.25, "refractive_index_at_589_nm_by_polarisation": {"across c": 2.39, "along c": 1.95}, "birefringence_at_long_wavelengths": 0.353, "birefringence_at_589_nm": 0.437, "abbe_number": 12, "onset_of_direct_absorption_at_1_per_μm_eV": 2.96, "onset_above_band_gap_eV": 0.26, "onset_of_direct_absorption_at_10_per_μm_eV": 3.78, "direct_absorption_at_589_nm_per_μm": 0, "efficiency_of_an_ideal_solar_cell_0.5_μm_thick_by_direct_absorption_percent": 4.3}, "structure": {"cell": {"a": 6.204, "c": 19.207}, "sites": [["Rb", "6c", 0, 0, 0.3291], ["Pd", "9d", 0.5, 0, 0.5], ["Pt", "3b", 0, 0, 0.5], ["O", "18h", 0.166, 0.834, 0.2176]], "relaxed_in": "r²SCAN", "starting_structure": "a calculated one, made by putting other elements into a structure from the Materials Project or the Crystallography Open Database and relaxing it with the learned potential PET-OMat"}, "ground_state": {"method": "r²SCAN", "program": "dft", "energy_above_hull_meV_per_atom": 0, "magnetic_order": "none"}, "notes_on_the_results": {"notes": ["Every transition is moved up by 1.48 eV, which makes the least direct gap 2.96 eV, as in HSE06. The band gap in HSE06 is 2.70 eV, and without phonons nothing is absorbed between the two.", "The transition across r²SCAN's least direct gap, at the zone-boundary point k = (0, 0, 1.5), is forbidden or nearly so: its Kane energy 2|p|²/m is under 0.01 eV. The first transition at that point whose mean Kane energy is 1 eV or more lies 0.89 eV higher.", "The polarisations' onsets lie close together: their spread, from where one reaches 1 per μm to where all do, is 0.06 eV.", "Up to 10 eV, the mean ε₂, smoothed by 0.1 eV, has 6 peaks, of which the lowest in energy and the most prominent are 0.60 at 3.1 eV, 5.2 at 4.4 eV, 6.9 at 6.7 eV and 5.5 at 7.9 eV.", "Sunlight (AM1.5G) offers 4.0 mA/cm² above the band gap of 2.70 eV, of which a film 500 nm thick on a mirror, with no reflection at its front, absorbs 2.0 by direct transitions. With only the radiative loss of a perfect absorber with that gap, a film's efficiency would be 4.3%.", "Spin–orbit coupling, which is left out, narrows the band gap by 0.07 eV, but hardly changes the least direct one."]}, "run_times": {"this_property": ["HSE06 single point with band energies (12 atoms, 108 k-points, bands at 3 k-points): 63 s on 16 vCPUs (Intel Xeon).", "r²SCAN single point with independent-particle optics (12 atoms, 108 k-points, 126 bands, k·p interpolation between the k-points): 62 s on 4 vCPUs (AMD EPYC).", "r²SCAN single point with independent-particle optics (12 atoms, 108 k-points, 1 k-point for the optics, 37 empty bands): 13 s on 4 vCPUs (AMD EPYC).", "Together these used 22 vCPU-minutes."]}}